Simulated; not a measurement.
{"formula": "Ni5GaSe2", "space_group": "I4/mmm", "property": "one free layer's structure and bands, and the energy to peel it off the crystal", "method": {"name": "r²SCAN+rVV10", "program": "dft", "known_error": "Layers with moments or a Hubbard U are all but untested against measurement, and in our tests of r²SCAN+rVV10 on others its exfoliation energies lay within the wide scatter of measurements for three crystals and 35% under the one measurement for a fourth, and of gapless layers only graphene has been compared, whose work function it put 0.3 eV too low."}, "notes": ["The layer's values leave out spin–orbit coupling.", "The free layer keeps the order of spins that it has within the crystal, and no other was tried.", "r²SCAN can give a metal moments that the real one lacks, so the layer's may be false, and so may the bands that it has with them.", "The shortest contact between the crystal's layers is Se–Se.", "The layer was relaxed with about 14 Å of vacuum between its images, keeping its symmetry, and wasn't tested for distortions or unstable vibrations. Its cell is converged to about 0.3% by its stress, with any steps made between relaxations in fixed cells.", "The space group and the ground state are the bulk crystal's, as are the sizes of the errors in the later notes, though their warnings about the method hold for the layer too."], "caution": "The crystal's structure or ground state is in some doubt; see the notes after the results.", "structure": {"free_layer": {"layer_group_in_its_standard_setting": "p4/mmm", "cell": {"a": 3.545, "b": 3.545, "gamma": 90.0}, "columns": ["element", "x", "y", "height_Å", "moment_within_its_sphere_μB"], "atoms": [["Ni", 0.0, 0.5, -1.762, -0.22], ["Ni", 0.5, 0.0, -1.762, -0.22], ["Ni", 0.0, 0.0, 0.0, 0.0], ["Ni", 0.0, 0.5, 1.762, 0.22], ["Ni", 0.5, 0.0, 1.762, 0.22], ["Ga", 0.5, 0.5, 0.0, 0.0], ["Se", 0.0, 0.0, -3.241, -0.01], ["Se", 0.0, 0.0, 3.241, 0.01]], "relaxed_in": "r²SCAN+rVV10"}, "bulk_crystal": {"cell": {"a": 3.558, "c": 18.261}, "sites": [["Ni", "2a", 0, 0, 0], ["Ni", "8g", 0, 0.5, 0.096], ["Ga", "2b", 0, 0, 0.5], ["Se", "4e", 0, 0, 0.1764]], "relaxed_in": "r²SCAN+rVV10", "starting_structure": "a guess, made by putting other elements into another crystal's structure, and relaxing or resizing it with learned potentials"}}, "values": {"exfoliation_energy_meV_per_Å2": 27.1, "exfoliation_energy_meV_per_atom": 43, "layer_band_gap_eV": 0.0, "layer_states_at_fermi_level_per_eV_per_atom": 0.33, "layer_work_function_eV": 4.96, "layer_magnetic_order": "antiferromagnetic", "layer_thickness_between_outermost_nuclei_Å": 6.48, "layer_strain_when_freed_percent": -0.4, "layer_spacing_in_the_crystal_Å": 9.13, "shortest_contact_between_layers_Å": 3.68}, "ground_state": {"method": "r²SCAN+rVV10", "program": "dft", "energy_above_hull_meV_per_atom": 0, "magnetic_order": "antiferromagnetic", "kind_of_order_is_decided_in_this_method": false}, "notes_on_the_results": {"notes": ["The remaining notes are on the crystal's structure and ground state.", "The magnetic order is undecided, since the lowest states are too close to rank with confidence. Only some starts reach its moments, and DFT often gives such a metal moments that the real one lacks, so this one's may not be real."]}, "run_times": {"this_property": ["r²SCAN+rVV10 single point, 2 runs (8 atoms, 2,048 k-points, spin-polarised): 69 s to 1.8 min each on 16 vCPUs (AMD EPYC).", "r²SCAN+rVV10 single point, 2 runs (8 atoms, 256 k-points, spin-polarised, cell with vacuum): 38 to 42 s each on 4 vCPUs (AMD EPYC).", "r²SCAN+rVV10 relaxation in a fixed cell, 3 runs (8 atoms, 256 k-points, spin-polarised, cell with vacuum): from 22 s (3 steps) to 22 s (4 steps) on 16 vCPUs (AMD EPYC), summing to 66 s.", "r²SCAN+rVV10 single point with band energies (8 atoms, 256 k-points, bands at 100 k-points, spin-polarised, cell with vacuum): 26 s on 16 vCPUs (AMD EPYC).", "Together these used 76 vCPU-minutes."]}}